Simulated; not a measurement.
{"formula": "BaSrAgSb", "space_group": "F-43m", "property": "spin–orbit splittings at the band edges", "method": {"name": "r²SCAN with spin–orbit coupling", "program": "dft", "known_error": "In our tests on 11 semiconductors with no atom heavier than tellurium, r²SCAN's split-off energies were typically 5% under the measured ones (in Carrier and Wei, arXiv:cond-mat/0403409), while its gaps are usually too narrow, and its spin splittings have had only one test against measurement (Sakano et al., arXiv:1205.3005)."}, "notes": ["The bands, and so the gap, were made self-consistent with spin–orbit coupling, with no atom moved.", "Coordinates of k are in the reciprocal axes of the conventional cell."], "caution": "The crystal's structure or ground state is in some doubt; see the notes after the results.", "structure": {"cell": {"a": 8.082}, "sites": [["Ba", "4a", 0, 0, 0], ["Sr", "4b", 0.5, 0.5, 0.5], ["Ag", "4c", 0.25, 0.25, 0.25], ["Sb", "4d", 0.75, 0.75, 0.75]], "relaxed_in": "r²SCAN+rVV10", "starting_structure": "a calculated one from the Alexandria database"}, "values": {"r²SCAN_gap_without_the_coupling_eV": 0.36, "r²SCAN_gap_with_the_coupling_eV": 0.36, "valence_top_at": "near k = (0.39, 0.39, 0.38)", "conduction_bottom_at": "near k = (0.4, 0, 0)", "valence_spin_splitting_meV": 4, "conduction_spin_splitting_meV": 0}, "ground_state": {"method": "r²SCAN+rVV10", "program": "dft", "energy_above_hull_meV_per_atom": 82, "magnetic_order": "none"}, "notes_on_the_results": {"notes": ["Without the coupling, neither edge is a threefold level that lies clear of the other bands, so no split-off energy is given.", "Spins at the valence edge: the band's two branches lie 4.1 meV apart. The edge lies 0.152 Å⁻¹ from L, where time reversal makes them meet, and 20 meV higher than the band there. That is more than the splitting, so the edge has been moved by something else, and no linear coefficient describes it. Close to L the band's branches part by 2αk, with α of 0.43 eV Å across [1 1 1] and next to nothing along it, which doesn't count as the edge's.", "Spins at the conduction edge: the band's two branches lie within 1 meV of each other. The edge is a valley away from the k-points at which time reversal makes them meet, so it has no linear coefficient. Of such points the band comes nearest to the edge at L, 353 meV higher, near which its branches part by 2αk, with α of 0.34 eV Å across [1 1 1] and next to nothing along it.", "The remaining notes are on the crystal's structure and ground state.", "In r²SCAN+rVV10, a gap as narrow as this crystal's is often half the real one, or less."]}, "run_times": {"this_property": ["r²SCAN single point, 2 runs (4 atoms): 5 s (4×4×4 k-mesh) and 6 s (7×7×7 k-mesh) on 4 vCPUs (AMD EPYC).", "r²SCAN single point with band energies, 6 runs (4 atoms, 6×6×6 k-mesh): from 5 s (bands at 19 k-points) to 10 s (bands at 36 k-points) on 4 vCPUs (AMD EPYC), summing to 48 s.", "r²SCAN+SOC single point with band energies (4 atoms, 5×5×5 k-mesh, with a search for the band edges over many further k-points): 10 s on 16 vCPUs (AMD EPYC).", "Together these used 6.6 vCPU-minutes."]}}